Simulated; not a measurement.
{"formula": "Ba3CrU2O9", "space_group": "Cm", "property": "Bader charges", "method": {"name": "r²SCAN+U (U = 1 eV on Cr and 1 eV on uranium), with Bader's analysis of the density", "program": "our DFT code", "known_error": "In our tests on over 100 crystals, our DFT code's and VASP's mean charges of an element differed by 0.01 e in the median, and by about 0.3 e at most, in perchlorates, where our DFT code's match a calculation with all the electrons."}, "notes": ["Sites are numbered by element in the order of the structure's list, and are given only where an element's atoms differ by 0.05 e or more.", "A Bader charge is not an oxidation state: in a salt it's usually smaller, and in an alloy it also counts how the atoms share the space.", "Our own script averages the atoms' charges, and gives any maximum of the density on a bond between two like atoms of a non-metal or metalloid to those atoms.", "The values leave out spin–orbit coupling.", "The remaining notes are on the crystal's structure and ground state.", "The ground state's moments on uranium are the spins alone, without the orbital moments that spin–orbit coupling brings. The real moments on uranium, and their order, may be quite different, or they may vanish.", "In our tests on oxides, the gap in r²SCAN with a U missed measured ones by 0.5 eV on average, and was about as often too wide as too narrow.", "With spin–orbit coupling a gap in r²SCAN+U is usually too narrow, so it needn't be nearer the real one than the gap without.", "r²SCAN+U can choose the wrong magnetic order, or give one to a crystal that really has none.", "With a U, an order of the d orbitals can distort a crystal far more than it really does."], "values": {"mean_charges_e": {"Ba": 1.58, "Cr": 1.88, "U": 2.61, "O": -1.32}, "charges_of_unlike_sites_e": {"U1": 2.49, "U2": 2.73}, "mean_basin_volumes_Å3": {"Ba": 23.3, "Cr": 7.9, "U": 15.3, "O": 13.8}}, "structure": {"cell": {"a": 10.438, "b": 6, "c": 7.415, "beta": 90.19}, "sites": [["Ba", "2a", 0, 0, 0], ["Ba", "2a", 0.3313, 0, 0.3151], ["Ba", "2a", 0.6648, 0, 0.6605], ["Cr", "2a", 0.6652, 0, 0.1556], ["U", "2a", 0.3325, 0, 0.8419], ["U", "2a", 0.9988, 0, 0.4741], ["O", "2a", 0.1622, 0, 0.6507], ["O", "2a", 0.5079, 0, 0.0021], ["O", "2a", 0.8274, 0, 0.3143], ["O", "4b", 0.0849, 0.2573, 0.3154], ["O", "4b", 0.2421, 0.2639, 0.001], ["O", "4b", 0.4174, 0.2525, 0.6493]], "relaxed_in": "r²SCAN+U (U = 1 eV on Cr and 1 eV on uranium)", "starting_structure": "a calculated one from the Alexandria database"}, "ground_state": {"method": "r²SCAN+U", "program": "our DFT code", "energy_above_hull_meV_per_atom": 28, "magnetic_order": "ferrimagnetic"}, "notes_on_the_results": {"notes": ["The remaining notes are on the crystal's structure and ground state.", "The crystal's structure is within 0.1 Å of space group P3m1.", "The crystal's relaxation began in space group P-3m1 with 15 atoms in the primitive cell, and didn't keep that symmetry.", "Against the structure on which the magnetic orders were first compared, the lowest one's relaxation shifts atoms by up to 0.06 Å."]}, "run_times": {"this_property": ["Our DFT code, r²SCAN+U single point with Bader charges (15 atoms, 144 k-points, spin-polarised): 56 s on 16 vCPUs (Intel Xeon)."]}}